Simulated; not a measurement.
{"formula": "MgIr4Ga3", "space_group": "R-3m", "property": "electric field gradients and quadrupole couplings", "method": {"name": "r²SCAN", "program": "dft", "known_error": "In our tests on 74 crystals, 83 quadrupole couplings of various elements lay typically 10% from the measured ones, and within 25% four times in five, though small ones can be far off."}, "notes": ["Spin–orbit coupling is left out, which can move the gradients at and beside Ir. In our tests it moved some heavy elements' by next to nothing, and Bi's in Bi₂Se₃ by over half."], "caution": "Some of these results are doubtful; see the notes after them.", "structure": {"cell": {"a": 4.29, "c": 20.949}, "sites": [["Mg", "3a", 0, 0, 0], ["Ir", "6c", 0, 0, 0.128], ["Ir", "6c", 0, 0, 0.3783], ["Ga", "3b", 0, 0, 0.5], ["Ga", "6c", 0, 0, 0.2536]], "relaxed_in": "r²SCAN", "starting_structure": "a guess, made by putting other elements into another crystal's structure, and relaxing or resizing it with learned potentials"}, "values": {"sites": null}, "ground_state": {"method": "r²SCAN", "program": "dft", "energy_above_hull_meV_per_atom": 0, "magnetic_order": "none"}, "notes_on_the_results": {"notes": ["The gradients are for atoms at rest. Vzz is the tensor's principal value of largest size, in 10²¹ V/m², and η its asymmetry. C_Q is the size of eQVzz/h, for ¹⁹¹Ir, which has spin 3/2 and Q = +816 mb (Stone, IAEA, INDC(NDS)-0833, 2021). A site's number counts its element's sites in the structure's order. None is given as a value, since a gradient at Ir didn't settle.", "The gradient at Ir1 didn't settle, since its Vzz of about +0.21 changes by 0.06 on a coarser mesh of k-points.", "At Ir2, Vzz = +0.78 along c (towards a neighbouring Ga) and η = 0, so ¹⁹¹Ir has C_Q = 15.3 MHz and its NQR line at 7.66 MHz.", "By Löwdin's projections, Ir2's d orbitals hold 8.29 electrons, and dxy + dx²−y² − (dxz + dyz)/2 − dz² is +0.09, with z along the axis of Vzz. These counts move charge from anions to cations, so they compare only between sites with like neighbours, and to about 0.03 electron. A positive imbalance makes Vzz more positive, but uneven p orbitals, which aren't counted, often outweigh it.", "Vzz at other sites: Mg +0.18, Ga1 −1.64, Ga2 +0.29.", "At another element's site that isn't called unsure, a coarser mesh of k-points may change the gradient by up to a quarter, or by 0.04 × 10²¹ V/m² where it is small."]}, "run_times": {"this_property": ["r²SCAN single point with electric field gradients (8 atoms, 4,000 k-points, 800 eV cutoff): 55 s on 16 vCPUs (AMD EPYC).", "r²SCAN single point with electric field gradients (8 atoms, 1,728 k-points, 800 eV cutoff): 97 s on 4 vCPUs (AMD EPYC).", "r²SCAN single point (8 atoms, 864 k-points): 20 s on 4 vCPUs (AMD EPYC).", "Together these used 22 vCPU-minutes."]}}